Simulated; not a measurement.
{"material": "monolayer MoSSe (Se side down) on Y(10-10)", "family": "contacts to monolayer semiconductors", "design": {"channel": "Se-down-MoSSe", "contact": "Y", "face": "(10-10)"}, "system": "monolayer MoSSe (Se side down) on Y(10-10)", "channel": "MoSSe (Se side down)", "contact": "Y", "contact_structure": "hcp", "contact_face": "(10-10)", "method": "One unstrained sheet on a slab of the contact, relaxed in r²SCAN+rVV10 by our DFT code, with 0.1 eV of Gaussian smearing, from a structure that the learned potential PET-MAD had chosen and relaxed. The free sheet's HSE06 band edges, with spin–orbit shifts from r²SCAN in VASP, are placed by the electrostatic potential at the sheet's innermost atoms. The values are the cells' weighted mean.", "check_against_measurements": {"summary": "Against published spectra of 18 monolayers on clean conductors (such as those of Bruix et al.), hole barriers were 0.20 eV off (root mean square, and 0.64 at worst), and the change from one channel to another 0.13 eV off, while three monolayer transistors' electron barriers (Xing et al. and Liu et al.) were 0.16 to 0.63 eV under the calculated ones. The change from one contact to another is much less sure: in those spectra it was 0.23 eV off, no better than predicting no change (0.20), and in devices, mostly of thicker flakes that were calculated as one sheet, it was 0.34 eV off against 0.42, a gain that rests on one laboratory's series, with only 5 of 14 large calculated changes measured at half their size or more. One more measured contact gave no result, as its relaxation didn't settle. A later comparison, with one spectrum each of MoSSe, WSSe, PtTe₂, phosphorene, arsenene and PbI₂ (such as that of Sakano et al.), was worse: their hole barriers were 0.38 eV off (0.73 for phosphorene), and a change of channel 0.41 eV, against 0.73 for predicting none. Beyond those, only the dichalcogenides of Mo and W, PtSe₂, InSe and GaSe were compared. The other properties, the metallic compounds and most of the other contacts weren't.", "properties": {"electron barrier": {"bar": "missed, with an error of 0.23 eV in a change of contact in spectra, against 0.20 for predicting no change, though it met the bar in devices and, over all the spectra, for a change of channel", "least_change_taken_as_resolved": "0.45 eV"}, "hole barrier": {"bar": "missed, with an error of 0.23 eV in a change of contact in spectra, against 0.20 for predicting no change, though it met the bar in devices and, over all the spectra, for a change of channel", "least_change_taken_as_resolved": "0.45 eV"}}, "failed": {"a barrier's change between two contacts, against spectra": "an error in a change of 0.23 eV, against a bar of 0.40 and 0.20 for predicting no change, though it beat that against devices"}}, "limits": "This is an ideal, clean and static contact to an undoped sheet, unlike a metal that is evaporated straight onto one. The free sheet's edges are moved rigidly, which leaves out the contact's screening of the gap and the mixing of their states. Barriers read from transistors can be far lower. Only pure Fe, Co and Ni have spin, and no charge density wave is looked for, though a contact's free top layer can relax into one. The sheet can shift one thin slab's work function by up to about 0.3 eV.", "notes": ["its edges are moved with the potential at its middle, so once carriers enter a band that lies on one side, the barriers can be off by about 0.3 eV"], "caution": "Some of these results are doubtful; see the notes after them.", "definitions": "The electron barrier is the sheet's conduction edge less the Fermi level, and the hole barrier the Fermi level less its valence edge. The spacing is between the two facing planes of atoms. The work of separation parts the two without letting either relax.", "free_sheet": {"structure": "Janus 2H", "lattice_A": [3.237, 3.237], "ionisation_energy_eV": 5.588, "electron_affinity_eV": 3.641}, "values": {"electron_barrier_eV": 0.666, "hole_barrier_eV": 1.281, "work_function_of_slab_underside_eV": 3.497, "vacuum_level_change_on_adding_sheet_eV": 1.528, "rigid_work_of_separation_J_per_m2": 1.691, "spacing_between_outer_planes_A": 2.136}, "cells": [{"contact_thickness": "6 planes", "contact_strains": [0.0083, -0.0111], "area_A2": 145.16, "weight": 0.5, "values": {"electron_barrier_eV": 0.671, "hole_barrier_eV": 1.276, "work_function_of_slab_underside_eV": 3.53, "vacuum_level_change_on_adding_sheet_eV": 1.502, "rigid_work_of_separation_J_per_m2": 1.682, "spacing_between_outer_planes_A": 2.137}, "largest_force_eV_per_A": 0.039, "structure_from_learned_potential": {"cell_A": [[0.0, 5.606, 0.0], [-25.893, 0.0, 0.0], [0.0, 0.0, 26.837]], "symbols": ["Mo", "S", "Se", "Mo", "S", "Se", "Mo", "S", "Se", "Mo", "S", "Se", "Mo", "S", "Se", "Mo", "S", "Se", "Mo", "S", "Se", "Mo", "S", "Se", "Mo", "S", "Se", "Mo", "S", "Se", "Mo", "S", "Se", "Mo", "S", "Se", "Mo", "S", "Se", "Mo", "S", "Se", "Mo", "S", "Se", "Mo", "S", "Se", "Y", "Y", "Y", "Y", "Y", "Y", "Y", "Y", "Y", "Y", "Y", "Y", "Y", "Y", "Y", "Y", "Y", "Y", "Y", "Y", "Y", "Y", "Y", "Y", "Y", "Y", "Y", "Y", "Y", "Y", "Y", "Y", "Y", "Y", "Y", "Y", "Y", "Y", "Y", "Y", "Y", "Y"], "positions_A": [[-29.631, 2.754, 18.269], [-29.619, 4.716, 19.793], [-29.659, 4.663, 16.672], [-31.211, 5.763, 18.273], [-31.291, 7.556, 19.837], [-31.178, 7.495, 16.405], [-26.437, 2.715, 18.09], [-26.302, 4.717, 19.563], [-26.623, 4.67, 16.53], [-28.069, 5.771, 18.23], [-27.958, 7.549, 19.808], [-28.14, 7.497, 16.343], [-23.21, 2.742, 17.748], [-23.091, 4.697, 19.224], [-23.48, 4.658, 16.042], [-24.81, 5.773, 17.901], [-24.665, 7.532, 19.504], [-25.017, 7.569, 16.091], [-19.98, 2.679, 17.512], [-19.914, 4.731, 18.913], [-20.081, 4.708, 15.913], [-21.712, 5.801, 17.575], [-21.492, 7.518, 19.197], [-21.778, 7.626, 15.706], [-16.687, 2.727, 17.453], [-16.694, 4.697, 18.917], [-16.666, 4.669, 15.763], [-18.253, 5.813, 17.422], [-18.294, 7.546, 19.042], [-18.381, 7.629, 15.549], [-13.406, 2.681, 17.558], [-13.487, 4.728, 18.962], [-13.262, 4.702, 15.95], [-15.112, 5.814, 17.442], [-15.108, 7.541, 19.067], [-14.96, 7.628, 15.568], [-10.184, 2.744, 17.83], [-10.307, 4.698, 19.315], [-9.893, 4.656, 16.148], [-11.678, 5.791, 17.644], [-11.914, 7.516, 19.262], [-11.591, 7.616, 15.787], [-6.964, 2.733, 18.16], [-7.066, 4.723, 19.647], [-6.788, 4.675, 16.599], [-8.572, 5.763, 18.0], [-8.723, 7.535, 19.59], [-8.383, 7.551, 16.184], [0.183, 0.007, 14.101], [-3.68, 0.137, 14.09], [-7.579, 0.024, 14.116], [-11.268, -0.051, 13.958], [-14.846, -0.082, 13.813], [-18.459, -0.084, 13.798], [-22.026, -0.059, 13.91], [-23.934, 2.766, 13.275], [-1.796, 2.838, 13.227], [-5.588, 2.843, 13.201], [-9.347, 2.775, 13.264], [-13.02, 2.74, 13.231], [-16.647, 2.736, 13.198], [-20.268, 2.738, 13.217], [-24.044, 0.0, 11.016], [-1.85, 0.0, 11.016], [-5.549, 0.0, 11.016], [-9.248, 0.0, 11.016], [-12.947, 0.0, 11.016], [-16.646, 0.0, 11.016], [-20.345, 0.0, 11.016], [-22.194, 2.803, 10.07], [0.0, 2.803, 10.07], [-3.699, 2.803, 10.07], [-7.398, 2.803, 10.07], [-11.097, 2.803, 10.07], [-14.796, 2.803, 10.07], [-18.495, 2.803, 10.07], [-22.194, 0.0, 8.0], [0.0, 0.0, 8.0], [-3.699, 0.0, 8.0], [-7.398, 0.0, 8.0], [-11.097, 0.0, 8.0], [-14.796, 0.0, 8.0], [-18.495, 0.0, 8.0], [-20.345, 2.803, 7.0], [-24.044, 2.803, 7.0], [-1.85, 2.803, 7.0], [-5.549, 2.803, 7.0], [-9.248, 2.803, 7.0], [-12.947, 2.803, 7.0], [-16.646, 2.803, 7.0]]}, "structure_after_dft": {"cell_A": [[0.0, 5.606, 0.0], [-25.893, 0.0, 0.0], [0.0, 0.0, 26.837]], "symbols": ["Mo", "S", "Se", "Mo", "S", "Se", "Mo", "S", "Se", "Mo", "S", "Se", "Mo", "S", "Se", "Mo", "S", "Se", "Mo", "S", "Se", "Mo", "S", "Se", "Mo", "S", "Se", "Mo", "S", "Se", "Mo", "S", "Se", "Mo", "S", "Se", "Mo", "S", "Se", "Mo", "S", "Se", "Mo", "S", "Se", "Mo", "S", "Se", "Y", "Y", "Y", "Y", "Y", "Y", "Y", "Y", "Y", "Y", "Y", "Y", "Y", "Y", "Y", "Y", "Y", "Y", "Y", "Y", "Y", "Y", "Y", "Y", "Y", "Y", "Y", "Y", "Y", "Y", "Y", "Y", "Y", "Y", "Y", "Y", "Y", "Y", "Y", "Y", "Y", "Y"], "positions_A": [[-29.64, 2.624, 18.196], [-29.626, 4.522, 19.708], [-29.655, 4.467, 16.522], [-31.242, 5.493, 18.197], [-31.289, 7.349, 19.706], [-31.197, 7.311, 16.351], [-26.414, 2.651, 18.059], [-26.322, 4.537, 19.568], [-26.611, 4.472, 16.354], [-28.029, 5.488, 18.17], [-27.963, 7.349, 19.676], [-28.092, 7.322, 16.342], [-23.16, 2.672, 17.798], [-23.099, 4.574, 19.273], [-23.427, 4.514, 16.012], [-24.846, 5.496, 17.908], [-24.68, 7.348, 19.438], [-24.928, 7.406, 16.161], [-19.941, 2.669, 17.596], [-19.904, 4.595, 19.054], [-20.08, 4.548, 15.822], [-21.613, 5.543, 17.646], [-21.472, 7.358, 19.206], [-21.691, 7.46, 15.874], [-16.684, 2.663, 17.532], [-16.691, 4.598, 18.989], [-16.673, 4.56, 15.781], [-18.336, 5.573, 17.517], [-18.288, 7.38, 19.076], [-18.362, 7.481, 15.723], [-13.439, 2.669, 17.623], [-13.476, 4.594, 19.081], [-13.27, 4.544, 15.847], [-15.034, 5.57, 17.53], [-15.097, 7.377, 19.091], [-14.993, 7.479, 15.737], [-10.212, 2.676, 17.842], [-10.282, 4.568, 19.327], [-9.941, 4.506, 16.063], [-11.752, 5.531, 17.683], [-11.91, 7.355, 19.238], [-11.677, 7.455, 15.92], [-6.955, 2.642, 18.1], [-7.045, 4.534, 19.608], [-6.789, 4.469, 16.407], [-8.542, 5.492, 17.961], [-8.693, 7.35, 19.485], [-8.454, 7.392, 16.208], [0.215, 0.007, 14.041], [-3.671, 0.131, 14.037], [-7.604, 0.026, 14.054], [-11.289, -0.059, 13.916], [-14.875, -0.11, 13.804], [-18.441, -0.114, 13.795], [-22.022, -0.072, 13.887], [-23.942, 2.806, 13.342], [-1.786, 2.858, 13.314], [-5.598, 2.859, 13.31], [-9.352, 2.814, 13.344], [-13.03, 2.77, 13.307], [-16.654, 2.75, 13.291], [-20.274, 2.765, 13.302], [-24.044, 0.0, 11.024], [-1.85, 0.0, 11.024], [-5.549, 0.0, 11.024], [-9.248, 0.0, 11.024], [-12.947, 0.0, 11.024], [-16.646, 0.0, 11.024], [-20.345, 0.0, 11.024], [-22.194, 2.803, 10.075], [0.0, 2.803, 10.075], [-3.699, 2.803, 10.075], [-7.398, 2.803, 10.075], [-11.097, 2.803, 10.075], [-14.796, 2.803, 10.075], [-18.495, 2.803, 10.075], [-22.194, 0.0, 8.053], [0.0, 0.0, 8.053], [-3.699, 0.0, 8.053], [-7.398, 0.0, 8.053], [-11.097, 0.0, 8.053], [-14.796, 0.0, 8.053], [-18.495, 0.0, 8.053], [-20.345, 2.803, 6.985], [-24.044, 2.803, 6.985], [-1.85, 2.803, 6.985], [-5.549, 2.803, 6.985], [-9.248, 2.803, 6.985], [-12.947, 2.803, 6.985], [-16.646, 2.803, 6.985]]}}, {"contact_thickness": "8 planes", "contact_strains": [0.0083, -0.0111], "area_A2": 145.16, "weight": 0.5, "values": {"electron_barrier_eV": 0.661, "hole_barrier_eV": 1.286, "work_function_of_slab_underside_eV": 3.465, "vacuum_level_change_on_adding_sheet_eV": 1.553, "rigid_work_of_separation_J_per_m2": 1.699, "spacing_between_outer_planes_A": 2.135}, "largest_force_eV_per_A": 0.015, "structure_from_learned_potential": {"cell_A": [[0.0, 5.606, 0.0], [-25.893, 0.0, 0.0], [0.0, 0.0, 30.059]], "symbols": ["Mo", "S", "Se", "Mo", "S", "Se", "Mo", "S", "Se", "Mo", "S", "Se", "Mo", "S", "Se", "Mo", "S", "Se", "Mo", "S", "Se", "Mo", "S", "Se", "Mo", "S", "Se", "Mo", "S", "Se", "Mo", "S", "Se", "Mo", "S", "Se", "Mo", "S", "Se", "Mo", "S", "Se", "Mo", "S", "Se", "Mo", "S", "Se", "Y", "Y", "Y", "Y", "Y", "Y", "Y", "Y", "Y", "Y", "Y", "Y", "Y", "Y", "Y", "Y", "Y", "Y", "Y", "Y", "Y", "Y", "Y", "Y", "Y", "Y", "Y", "Y", "Y", "Y", "Y", "Y", "Y", "Y", "Y", "Y", "Y", "Y", "Y", "Y", "Y", "Y", "Y", "Y", "Y", "Y", "Y", "Y", "Y", "Y", "Y", "Y", "Y", "Y", "Y", "Y"], "positions_A": [[-29.629, 2.76, 21.492], [-29.617, 4.719, 23.018], [-29.656, 4.668, 19.895], [-31.21, 5.764, 21.496], [-31.29, 7.56, 23.059], [-31.174, 7.5, 19.632], [-26.433, 2.723, 21.313], [-26.298, 4.722, 22.789], [-26.619, 4.677, 19.755], [-28.066, 5.773, 21.455], [-27.955, 7.553, 23.031], [-28.138, 7.502, 19.573], [-23.207, 2.751, 20.968], [-23.086, 4.704, 22.447], [-23.478, 4.666, 19.266], [-24.807, 5.778, 21.126], [-24.66, 7.539, 22.727], [-25.014, 7.575, 19.316], [-19.978, 2.687, 20.73], [-19.91, 4.739, 22.133], [-20.079, 4.716, 19.135], [-21.709, 5.808, 20.796], [-21.488, 7.526, 22.416], [-21.775, 7.634, 18.927], [-16.685, 2.736, 20.669], [-16.693, 4.706, 22.135], [-16.664, 4.677, 18.983], [-18.251, 5.822, 20.64], [-18.292, 7.553, 22.26], [-18.38, 7.639, 18.765], [-13.404, 2.69, 20.777], [-13.488, 4.736, 22.183], [-13.26, 4.71, 19.171], [-15.109, 5.822, 20.661], [-15.107, 7.55, 22.285], [-14.959, 7.638, 18.785], [-10.183, 2.752, 21.051], [-10.306, 4.705, 22.538], [-9.893, 4.665, 19.373], [-11.678, 5.799, 20.866], [-11.914, 7.524, 22.484], [-11.592, 7.623, 19.009], [-6.962, 2.74, 21.381], [-7.066, 4.727, 22.87], [-6.787, 4.682, 19.821], [-8.57, 5.768, 21.223], [-8.722, 7.542, 22.81], [-8.382, 7.557, 19.406], [0.18, 0.01, 17.32], [-3.681, 0.141, 17.312], [-7.576, 0.028, 17.335], [-11.264, -0.048, 17.178], [-14.844, -0.078, 17.034], [-18.459, -0.08, 17.019], [-22.029, -0.055, 17.131], [-23.94, 2.768, 16.464], [-1.801, 2.839, 16.413], [-5.586, 2.845, 16.393], [-9.341, 2.777, 16.452], [-13.015, 2.743, 16.43], [-16.645, 2.739, 16.398], [-20.27, 2.741, 16.416], [-24.044, 0.0, 14.26], [-1.85, 0.0, 14.26], [-5.549, 0.0, 14.26], [-9.248, 0.0, 14.26], [-12.947, 0.0, 14.26], [-16.646, 0.0, 14.26], [-20.345, 0.0, 14.26], [-22.194, 2.803, 13.295], [0.0, 2.803, 13.295], [-3.699, 2.803, 13.295], [-7.398, 2.803, 13.295], [-11.097, 2.803, 13.295], [-14.796, 2.803, 13.295], [-18.495, 2.803, 13.295], [-22.194, 0.0, 11.076], [0.0, 0.0, 11.076], [-3.699, 0.0, 11.076], [-7.398, 0.0, 11.076], [-11.097, 0.0, 11.076], [-14.796, 0.0, 11.076], [-18.495, 0.0, 11.076], [-20.345, 2.803, 10.044], [-24.044, 2.803, 10.044], [-1.85, 2.803, 10.044], [-5.549, 2.803, 10.044], [-9.248, 2.803, 10.044], [-12.947, 2.803, 10.044], [-16.646, 2.803, 10.044], [-20.345, 0.0, 8.049], [-24.044, 0.0, 8.049], [-1.85, 0.0, 8.049], [-5.549, 0.0, 8.049], [-9.248, 0.0, 8.049], [-12.947, 0.0, 8.049], [-16.646, 0.0, 8.049], [-18.495, 2.803, 7.0], [-22.194, 2.803, 7.0], [0.0, 2.803, 7.0], [-3.699, 2.803, 7.0], [-7.398, 2.803, 7.0], [-11.097, 2.803, 7.0], [-14.796, 2.803, 7.0]]}, "structure_after_dft": {"cell_A": [[0.0, 5.606, 0.0], [-25.893, 0.0, 0.0], [0.0, 0.0, 30.059]], "symbols": ["Mo", "S", "Se", "Mo", "S", "Se", "Mo", "S", "Se", "Mo", "S", "Se", "Mo", "S", "Se", "Mo", "S", "Se", "Mo", "S", "Se", "Mo", "S", "Se", "Mo", "S", "Se", "Mo", "S", "Se", "Mo", "S", "Se", "Mo", "S", "Se", "Mo", "S", "Se", "Mo", "S", "Se", "Mo", "S", "Se", "Mo", "S", "Se", "Y", "Y", "Y", "Y", "Y", "Y", "Y", "Y", "Y", "Y", "Y", "Y", "Y", "Y", "Y", "Y", "Y", "Y", "Y", "Y", "Y", "Y", "Y", "Y", "Y", "Y", "Y", "Y", "Y", "Y", "Y", "Y", "Y", "Y", "Y", "Y", "Y", "Y", "Y", "Y", "Y", "Y", "Y", "Y", "Y", "Y", "Y", "Y", "Y", "Y", "Y", "Y", "Y", "Y", "Y", "Y"], "positions_A": [[-29.637, 2.584, 21.38], [-29.627, 4.479, 22.892], [-29.654, 4.423, 19.701], [-31.24, 5.448, 21.38], [-31.285, 7.306, 22.889], [-31.198, 7.271, 19.533], [-26.416, 2.609, 21.25], [-26.329, 4.495, 22.758], [-26.608, 4.426, 19.541], [-28.033, 5.445, 21.354], [-27.967, 7.305, 22.862], [-28.088, 7.281, 19.525], [-23.159, 2.64, 20.998], [-23.105, 4.536, 22.476], [-23.427, 4.467, 19.203], [-24.846, 5.449, 21.101], [-24.685, 7.306, 22.631], [-24.919, 7.364, 19.363], [-19.942, 2.638, 20.804], [-19.905, 4.561, 22.26], [-20.081, 4.505, 19.02], [-21.618, 5.496, 20.849], [-21.476, 7.318, 22.409], [-21.684, 7.419, 19.09], [-16.683, 2.635, 20.74], [-16.688, 4.564, 22.197], [-16.671, 4.517, 18.975], [-18.331, 5.527, 20.721], [-18.287, 7.341, 22.278], [-18.36, 7.445, 18.939], [-13.435, 2.639, 20.829], [-13.473, 4.559, 22.286], [-13.266, 4.5, 19.04], [-15.033, 5.525, 20.733], [-15.094, 7.338, 22.293], [-14.993, 7.442, 18.953], [-10.212, 2.64, 21.04], [-10.274, 4.53, 22.526], [-9.941, 4.46, 19.254], [-11.749, 5.485, 20.884], [-11.905, 7.314, 22.44], [-11.683, 7.412, 19.134], [-6.952, 2.603, 21.287], [-7.038, 4.491, 22.796], [-6.789, 4.424, 19.589], [-8.536, 5.446, 21.152], [-8.686, 7.307, 22.675], [-8.46, 7.351, 19.406], [0.203, -0.011, 17.234], [-3.674, 0.125, 17.23], [-7.59, 0.011, 17.244], [-11.279, -0.081, 17.114], [-14.871, -0.132, 17.01], [-18.444, -0.136, 17.003], [-22.029, -0.094, 17.089], [-23.952, 2.789, 16.536], [-1.792, 2.848, 16.514], [-5.592, 2.85, 16.51], [-9.34, 2.799, 16.537], [-13.021, 2.749, 16.505], [-16.653, 2.725, 16.493], [-20.28, 2.741, 16.501], [-24.044, 0.0, 14.239], [-1.85, 0.0, 14.239], [-5.549, 0.0, 14.239], [-9.248, 0.0, 14.239], [-12.947, 0.0, 14.239], [-16.646, 0.0, 14.239], [-20.345, 0.0, 14.239], [-22.194, 2.803, 13.388], [0.0, 2.803, 13.388], [-3.699, 2.803, 13.388], [-7.398, 2.803, 13.388], [-11.097, 2.803, 13.388], [-14.796, 2.803, 13.388], [-18.495, 2.803, 13.388], [-22.194, 0.0, 11.135], [0.0, 0.0, 11.135], [-3.699, 0.0, 11.135], [-7.398, 0.0, 11.135], [-11.097, 0.0, 11.135], [-14.796, 0.0, 11.135], [-18.495, 0.0, 11.135], [-20.345, 2.803, 10.07], [-24.044, 2.803, 10.07], [-1.85, 2.803, 10.07], [-5.549, 2.803, 10.07], [-9.248, 2.803, 10.07], [-12.947, 2.803, 10.07], [-16.646, 2.803, 10.07], [-20.345, 0.0, 8.124], [-24.044, 0.0, 8.124], [-1.85, 0.0, 8.124], [-5.549, 0.0, 8.124], [-9.248, 0.0, 8.124], [-12.947, 0.0, 8.124], [-16.646, 0.0, 8.124], [-18.495, 2.803, 7.016], [-22.194, 2.803, 7.016], [0.0, 2.803, 7.016], [-3.699, 2.803, 7.016], [-7.398, 2.803, 7.016], [-11.097, 2.803, 7.016], [-14.796, 2.803, 7.016]]}}], "notes_on_the_results": {"notes": ["in the first cell, the atoms of the sheet's lowest plane lie from 1.79 to 2.59 Å over the contact's top plane, and the barriers are means over places that differ by up to 0.12 eV", "in the second cell, the atoms of the sheet's lowest plane lie from 1.81 to 2.57 Å over the contact's top plane, and the barriers are means over places that differ by up to 0.13 eV", "the sheet is polar, so its ionisation energy and affinity are those of the side that faces the contact; on the free sheet's far side the vacuum level differs from that side's by +0.74 eV, in r²SCAN", "the sheet is chemically bound, by over 1 J/m², so mixed states may lie in its gap, and the barriers only say where the free sheet's edges would lie"]}, "run_times": ["starting structure from the learned potential PET-MAD, 2 runs (90 to 104 atoms): 62 to 90 s each on 16 vCPUs (AMD EPYC).", "r²SCAN+rVV10 relaxation in our DFT code (90 atoms): 3,127 s on 16 vCPUs (AMD EPYC).", "r²SCAN+rVV10 single point in our DFT code, 2 runs (90 to 104 atoms): 128 to 223 s each on 60 vCPUs (AMD EPYC).", "r²SCAN+rVV10 single points on the whole and its two parts in our DFT code (90 atoms): 452 s on 16 vCPUs (AMD EPYC).", "r²SCAN+rVV10 relaxation in our DFT code (104 atoms): 2,063 s on 60 vCPUs (AMD EPYC).", "r²SCAN+rVV10 single points on the whole and its two parts in our DFT code (104 atoms): 358 s on 60 vCPUs (AMD EPYC)."]}